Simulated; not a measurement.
{"formula": "EuZrS3", "space_group": "Pnma", "property": "electric field gradients and quadrupole couplings", "method": {"name": "r²SCAN", "program": "dft", "known_error": "In our tests on 74 crystals, none a known magnet or with a U, 83 quadrupole couplings lay typically 10% from the measured ones, but small ones can be far off, and in four salts with nearly degenerate d orbitals Fe's Mössbauer splittings were mostly 1.6 to 3 times too large."}, "notes": ["The gradients are for atoms at rest. Vzz is the tensor's principal value of largest size. A coupling is the size of eQVzz/h, for the isotope's tabulated quadrupole moment Q (Stone, IAEA, INDC(NDS)-0833, 2021). A site's number counts its element's sites in the structure's order.", "Spin–orbit coupling is left out, which can move the gradients at and beside Eu. In our tests it moved some heavy elements' by next to nothing, and Bi's in Bi₂Se₃ by over half.", "We haven't compared a gradient at Eu with measurement, so the known error doesn't cover it.", "The gradients are those of the magnetic state, whose order, uneven filling of the orbitals or slight distortion can give a site a gradient or an asymmetry that the structure's symmetry forbids. Where it makes a site's atoms differ, the largest is given. An NQR line leaves out the hyperfine field of that order, which would split it.", "The remaining notes are on the crystal's structure and ground state.", "r²SCAN can make the volume of a compound of divalent Eu 5% too small.", "r²SCAN puts europium's filled 4f states too high, so the real gap may be much wider than r²SCAN's.", "r²SCAN can choose the wrong magnetic order, or give one to a crystal that really has none."], "caution": "Some of these results are doubtful; see the notes after them.", "structure": {"cell": {"a": 7.153, "b": 9.689, "c": 6.621}, "sites": [["Eu", "4c", 0.0924, 0.25, 0.4674], ["Zr", "4a", 0, 0, 0], ["S", "4c", 0.4733, 0.25, 0.6141], ["S", "8d", 0.192, 0.5571, 0.6837]], "relaxed_in": "r²SCAN", "starting_structure": "a calculated one from the Materials Project"}, "values": {"sites": {"Eu": {"Vzz_1e21_V_per_m2": -7.71, "asymmetry": 0.39, "isotope": "151Eu", "quadrupole_coupling_size_MHz": 168, "highest_NQR_line_MHz": 49.1}, "Zr": {"Vzz_1e21_V_per_m2": 2.58, "asymmetry": 0.68, "isotope": "91Zr", "quadrupole_coupling_size_MHz": 11.0, "highest_NQR_line_MHz": 3.06}, "S1": {"Vzz_1e21_V_per_m2": -1.43, "asymmetry": 0.97, "isotope": "33S", "quadrupole_coupling_size_MHz": 2.39, "highest_NQR_line_MHz": 1.37}, "S2": {"Vzz_1e21_V_per_m2": -2.56, "asymmetry": 0.31, "Vzz_axis": "at 59° to its shortest bond (to Zr)", "isotope": "33S", "quadrupole_coupling_size_MHz": 4.3, "highest_NQR_line_MHz": 2.18}}}, "ground_state": {"method": "r²SCAN", "program": "dft", "energy_above_hull_meV_per_atom": 0, "magnetic_order": "antiferromagnetic", "kind_of_order_is_decided_in_this_method": false}, "notes_on_the_results": {"notes": ["By Löwdin's projections, S1's p orbital along the axis of Vzz holds 1.61 electrons, and the two across it 1.56 each on average; S2's p orbital along the axis of Vzz holds 1.62 electrons, and the two across it 1.56 each on average. These counts move charge from anions to cations, so they compare only between sites with like neighbours, and to about 0.03 electron. In our tests an imbalance of under 0.2 electron followed the gradient poorly.", "Where the asymmetry is near 1, Vzz's sign and axis say little.", "The remaining notes are on the crystal's structure and ground state.", "The magnetic order is undecided, since the lowest states are too close to rank with confidence."]}, "run_times": {"this_property": ["r²SCAN single point with electric field gradients, 2 runs (20 atoms, spin-polarised): 1.9 min (200 k-points) and 3.8 min (420 k-points) on 16 vCPUs (AMD EPYC).", "r²SCAN single point (20 atoms, 200 k-points, spin-polarised): 2.5 min on 16 vCPUs (AMD EPYC).", "Together these used 2.2 vCPU-hours."]}}